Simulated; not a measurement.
{"formula": "K3Pr2HoO6", "space_group": "C2/m", "property": "band gap", "method": {"name": "HSE06, without phonons or spin–orbit coupling", "program": "our DFT code", "known_error": "In our tests on crystals other than halides to which it gave 4 to 6 eV, HSE06 missed 14 measured band gaps by 0.4 eV on average, nearly always too narrow, and 28 edges of absorption by as much, either way."}, "notes": ["Real 4f levels can lie within the gap, and absorb light below it.", "Coordinates of k are in the reciprocal axes of the conventional cell.", "The remaining notes are on the crystal's structure and ground state.", "Pr and Ho are calculated as trivalent, with their 4f electrons held in the core, so those moments and levels are left out. Their PAW files are pslibrary's, regenerated with an added f projector that was set by agreement with VASP.", "Pr's filled 4f level can really lie above the anions' bands, and narrow the gap greatly. Pr₂O₃'s measured optical gap is 3.9 eV (quoted by Boust et al., arXiv:2110.00400), while in our test HSE06 gave 5.3 with Pr's 4f shell frozen."], "structure": {"cell": {"a": 6.211, "b": 10.76, "c": 6.567, "beta": 108.35}, "sites": [["K", "2a", 0, 0, 0], ["K", "4g", 0, 0.3365, 0], ["Pr", "4h", 0, 0.1668, 0.5], ["Ho", "2d", 0, 0.5, 0.5], ["O", "4i", 0.2453, 0, 0.6907], ["O", "8j", 0.2228, 0.3409, 0.6915]], "relaxed_in": "r²SCAN", "starting_structure": "a calculated one from the Alexandria database"}, "values": {"band_gap_eV": 5.17, "gap_type": "indirect", "valence_top_at": "Γ", "conduction_bottom_at": "zone-boundary point k = (0, 1, 0)", "least_direct_gap_eV": 5.25, "least_direct_gap_at": "zone-boundary point k = (0.5, 0.5, −0.5)"}, "ground_state": {"method": "r²SCAN", "program": "our DFT code", "energy_above_hull_meV_per_atom": 10, "band_gap_eV": 4.15, "magnetic_order_without_4f_moments": "none"}, "run_times": {"this_property": ["Our DFT code, HSE06 single point with band energies (12 atoms, 3×3×3 k-mesh, bands at 7 k-points): 70 s on 16 vCPUs (Intel Xeon)."]}}